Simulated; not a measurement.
{"formula": "Ho3Pt2Ga9", "space_group": "Immm", "property": "optical response and colour of a metal", "method": {"name": "r²SCAN", "program": "our DFT code", "known_error": "In our tests on 21 metals, its reflectance near 633 nm missed the measured one by 4 percentage points in the median, but by 19 to 28 in copper, TiN and AuAl₂, and in an earlier test by 38 in VN."}, "notes": ["The spectrum is that of independent particles, without local fields or spin–orbit coupling. The free electrons' damping isn't calculated, but taken as 0.1 eV. The transitions between bands are smeared by 0.1 eV, and their lifetimes, which would smooth peaks and dips, are left out.", "A reflectance is a flat surface's at normal incidence, and the colour is that of its mirror reflection in daylight. They and ε are means over polarisations. The film is free-standing and has that mean ε, and the sunlight is AM1.5G. The sphere is far smaller than the wavelength, and a value for a range is a mean over photon energy.", "The 4f electrons of Ho are held in the core, so every transition from or to them is missing.", "The lowest plasmon is taken as the first energy at which ε₁ rises through zero with an ε₂ under 2, or under 5 if that zero is sharp. The strongest peak of energy loss can lie far higher. Over 8 eV ε₁ often grazes zero, so the plasmon can be many eV wide, and another zero could have counted. Its energy hasn't been tested against measurement.", "The remaining notes are on the crystal's structure and ground state.", "Ho is calculated as trivalent, with its 4f electrons held in the core, so their moment and levels are left out. Its PAW file is pslibrary's, regenerated with an added f projector that was set by agreement with VASP.", "The ground state's values with spin–orbit coupling are our DFT code's without it, plus the changes that VASP finds in r²SCAN, since our DFT code can't add it with our PAW files that hold 4f electrons in the core."], "structure": {"cell": {"a": 4.165, "b": 9.944, "c": 12.193}, "sites": [["Ho", "2a", 0, 0, 0], ["Ho", "4i", 0, 0, 0.3233], ["Pt", "4h", 0, 0.2266, 0.5], ["Ga", "2d", 0.5, 0, 0.5], ["Ga", "8l", 0, 0.2799, 0.13], ["Ga", "8l", 0, 0.3754, 0.3317]], "relaxed_in": "r²SCAN", "starting_structure": "a calculated one from the Materials Project"}, "values": {"unscreened_plasma_energy_of_free_electrons_eV": 4.11, "least_unscreened_plasma_energy_over_polarisations_eV": 2.82, "polarisation_of_plasmon_and_onset": "along a", "lowest_plasmon_eV": 14.91, "interband_onset_eV": null, "reflectance_percent": {"450 nm": 56, "550 nm": 56, "633 nm": 57, "650 nm": 57}, "permittivity_at_633_nm": {"ε1": 3.9, "ε2": 25}, "interband_ε2": {"0.5 eV": 34, "0.75 eV": 28, "1 eV": 33, "1.25 eV": 32, "1.5 eV": 29, "2 eV": 24, "3 eV": 18, "5 eV": 9.3}, "colour_CIELAB": {"L*": 80, "a*": 1, "b*": 0, "C*": 1}, "sunlight_absorbed_by_an_opaque_piece_percent": 42, "daylight_through_a_10_nm_film_percent": 18, "width_of_hyperbolic_range_eV": 0.01, "absorption_of_a_small_sphere_in_water_um2_per_um3": {"400 to 700 nm": 12, "700 to 1350 nm": 4.3}, "mean_interband_ε2_from_800_to_2500_nm": 30}, "ground_state": {"method": "r²SCAN", "program": "our DFT code", "energy_above_hull_meV_per_atom": 15, "magnetic_order_without_4f_moments": "none"}, "notes_on_the_results": {"notes": ["The free electrons' plasma energy is 4.11 eV (4.7 along a, 4.5 along b and 2.8 along c). The plasmon is given for light polarised along a, where the crystal conducts best. That polarisation's ε₁ first rises through zero at 1.04 eV, but with an ε₂ of 23 that is too damped to count as a plasmon. The lowest zero that is sharp, or has little loss, is the plasmon at 14.91 eV.", "For light polarised along a, the ε₂ of the transitions between bands is already over 1 at 0.3 eV, the lowest energy that is looked at, so no onset is given. A clear window, in which it stays under 1 just above the plasmon, is looked for only where the plasmon lies under 5 eV.", "At 633 nm, by axis, ε is 6.6 + 24i along a, −7.6 + 21i along b and 13 + 29i along c. Depending on the polarisation, it reflects 53% along a, 62% along b and 55% along c, a contrast of 9 points.", "The absorption of a small sphere of it in water has no strong, clear peak between 0.5 and 5 eV, but rises to 57 μm² per μm³ by 5 eV. The sphere's plasmon needs ε₁ near −3.5 and a small ε₂.", "From 1.11 eV to 2.73 eV, ε₁ is negative for one polarisation and positive for another, and that is the widest of several such stretches. But to count as hyperbolic it has to be larger in size than ε₂ in both, and no such range is 0.05 eV wide. Within that stretch it comes nearest at 1.88 eV, where ε is 7.6 + 24i along a, −8.5 + 23i along b and 13 + 28i along c."]}, "run_times": {"this_property": ["Our DFT code, r²SCAN single point with independent-particle optics (14 atoms, 288 k-points, 99 empty bands): 49 min on 4 vCPUs (AMD EPYC)."]}}